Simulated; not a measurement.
{"formula": "AgScTiS4", "space_group": "Imma", "property": "spin–orbit splittings at the band edges", "method": {"name": "r²SCAN with spin–orbit coupling", "program": "dft", "known_error": "In our tests on 11 semiconductors with no atom heavier than tellurium, r²SCAN's split-off energies were typically 5% under the measured ones (in Carrier and Wei, arXiv:cond-mat/0403409), while its gaps are usually too narrow, and its spin splittings have had only one test against measurement (Sakano et al., arXiv:1205.3005)."}, "notes": ["The bands, and so the gap, were made self-consistent with spin–orbit coupling, with no atom moved.", "The crystal has an inversion, which with time reversal keeps every level twofold, so no band's spins are split.", "The remaining notes are on the crystal's structure and ground state.", "r²SCAN puts Cu's and Ag's filled d levels too high, so such a compound's gap is typically 0.6 to 1.1 eV too narrow, and can close."], "structure": {"cell": {"a": 7.278, "b": 7.552, "c": 10.517}, "sites": [["Ag", "4e", 0, 0.25, 0.6302], ["Sc", "4a", 0, 0, 0], ["Ti", "4c", 0.25, 0.25, 0.25], ["S", "8h", 0, 0.0295, 0.2458], ["S", "8i", 0.2368, 0.25, 0.0192]], "relaxed_in": "r²SCAN", "starting_structure": "a calculated one from the Alexandria database"}, "values": {"r²SCAN_gap_without_the_coupling_eV": 0.08, "r²SCAN_gap_with_the_coupling_eV": 0.08, "valence_top_at": "Γ", "conduction_bottom_at": "Γ", "valence_spin_splitting_meV": 0, "valence_spin_splitting_coefficient_α_eV_Å": 0, "conduction_spin_splitting_meV": 0, "conduction_spin_splitting_coefficient_α_eV_Å": 0}, "ground_state": {"method": "r²SCAN", "program": "dft", "energy_above_hull_meV_per_atom": 0, "magnetic_order": "none"}, "notes_on_the_results": {"notes": ["Without the coupling, the valence edge at Γ has three levels within 284 meV. With it, the second pair of levels there lies 149 meV lower than the first, and the third 285 meV lower. The closest fit to one threefold level has a split-off energy of 20 meV. That doesn't count as a value, since unrelated levels can fit so small an energy by chance.", "Without the coupling, the conduction edge isn't a threefold level that lies clear of the other bands, so it gets no split-off energy."]}, "run_times": {"this_property": ["r²SCAN+SOC single point with band energies (14 atoms, 5×5×5 k-mesh, with a search for the band edges over many further k-points): 17 s on 16 vCPUs (AMD EPYC)."]}}